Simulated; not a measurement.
{"formula": "Sr2Ag2NiO2Se2", "space_group": "I4/mmm", "property": "altermagnetism and spin splitting", "method": {"name": "r²SCAN", "program": "dft", "known_error": "Its classing of a given order agreed with a second analysis for all 137 antiferromagnets in our tests, so it is as sure as the calculated order and structure."}, "notes": ["In the calculated order, spins are opposed in all of the Ni–Ni pairs at 4.10 Å and in none at 5.80 Å. The real crystal's pattern can be another.", "The remaining notes are on the crystal's structure and ground state.", "r²SCAN can choose the wrong magnetic order, or give one to a crystal that really has none."], "caution": "The crystal's structure or ground state is in some doubt; see the notes after the results.", "structure": {"cell": {"a": 4.102, "c": 19.357}, "sites": [["Ag", "4d", 0, 0.5, 0.25], ["Sr", "4e", 0, 0, 0.4187], ["Ni", "2a", 0, 0, 0], ["O", "4c", 0, 0.5, 0], ["Se", "4e", 0, 0, 0.1537]], "relaxed_in": "r²SCAN", "starting_structure": "a calculated one from the Open Quantum Materials Database"}, "values": {"is_altermagnet": false, "largest_spin_moment_within_a_sphere_μB": 1.52}, "ground_state": {"method": "r²SCAN", "program": "dft", "energy_above_hull_meV_per_atom": 22, "magnetic_order": "antiferromagnetic"}, "notes_on_the_results": {"notes": ["It isn't an altermagnet, since a translation takes one spin's atoms to the other's, which makes the two spins' bands the same at every k-point. None of the orders that were searched is one.", "The remaining notes are on the crystal's structure and ground state.", "Without a U, the gap in r²SCAN of a compound with moments on an open d shell can be several times too narrow."]}}